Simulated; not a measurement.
{"formula": "Ta2O5", "space_group": "Pbam", "property": "electronic permittivity and Born charges", "method": {"name": "HSE06 perturbation theory, with the ions held, on the structure from r²SCAN", "program": "dft", "known_error": "In our tests of HSE06 on 19 crystals without moments, the electronic permittivity was typically 2% from the measured one, and at worst 35% too low."}, "notes": ["The indices and the reflectance, at normal incidence, hold well below the gap and above the vibrations, and the polarisability is by Clausius and Mossotti's relation. A single permittivity is a mean over directions, and the single index and the reflectance follow from the mean electronic permittivity. The principal indices are listed lowest first, and the birefringence is their spread.", "Tensors have x along a and y in the plane of a and b, and a Born tensor is that of the atom at its site's listed position, with a row for each direction of the field. An element's sites are numbered in the structure's order.", "The structure's stability wasn't tested in HSE06.", "The values leave out spin–orbit coupling.", "The remaining notes are on the crystal's structure and ground state.", "In a wide-gap oxide of Ti, V, Nb, Ta, Mo or W, the gap in r²SCAN is typically 0 to 15% below the measured edge of absorption, by our tests."], "caution": "The crystal's structure or ground state is in some doubt; see the notes after the results.", "structure": {"cell": {"a": 5.604, "b": 12.122, "c": 3.564}, "sites": [["Ta", "4g", 0.1473, 0.1424, 0], ["O", "2a", 0, 0, 0], ["O", "4g", 0.1173, 0.7718, 0], ["O", "4h", 0.2363, 0.6179, 0.5]], "relaxed_in": "r²SCAN", "starting_structure": "a calculated one from the Alexandria database"}, "values": {"electronic_permittivity": 3.42, "refractive_index": 1.85, "principal_refractive_indices": [1.733, 1.896, 1.913], "birefringence": 0.18, "reflectance_below_the_gap": 0.089, "electronic_polarisability_Å3_per_formula_unit": 12.9, "electronic_permittivity_tensor": [[3.0, 0, 0], [0, 3.59, 0], [0, 0, 3.66]], "born_charges_e": [{"site": "Ta", "mean": 6.28, "tensor": [[5.0, 1.07, 0], [1.31, 6.97, 0], [0, 0, 6.87]]}, {"site": "O1", "mean": -2.76, "tensor": [[-1.19, -1.21, 0], [-2.29, -5.84, 0], [0, 0, -1.26]]}, {"site": "O2", "mean": -2.36, "tensor": [[-3.26, 2.17, 0], [2.16, -2.84, 0], [0, 0, -0.98]]}, {"site": "O3", "mean": -2.54, "tensor": [[-1.14, 0.2, 0], [0.28, -1.21, 0], [0, 0, -5.26]]}]}, "measured": ["Measured on Ta2O5 (phase not stated): electronic permittivity 4.84 (refractive index squared).", "Measured on Ta2O5 (phase not stated): refractive index 2.28 (at 400 nm).", "Measured on Ta2O5 (phase not stated): refractive index 2.24 (single crystal, at 514.5 nm)."], "ground_state": {"method": "r²SCAN", "program": "dft", "energy_above_hull_meV_per_atom": 114, "magnetic_order": "none"}, "notes_on_the_results": {"notes": ["The remaining notes are on the crystal's structure and ground state.", "The crystal lies 114 meV per atom above another structure of this formula, one built by analogy with a form of Nb₂O₅, in space group C2/c.", "Another structure of this formula, one from the Materials Project in space group C2/m, lies 101 meV per atom below the crystal."]}, "run_times": {"this_property": ["HSE06 single point (14 atoms, 12 k-points): 7 s on 16 vCPUs (AMD EPYC).", "HSE06 DFPT permittivity and Born charges with their ground state (14 atoms, 12 k-points, further k-points of its own for the field's response): 36 s on 16 vCPUs (AMD EPYC).", "Together these used 11 vCPU-minutes."]}}